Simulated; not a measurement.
{"formula": "Cs2UBr5F", "space_group": "Cm", "property": "magnetic ground state among collinear orders", "method": {"name": "r²SCAN+U (U = 1 eV on uranium)", "program": "dft", "known_error": "On oxides and halides of Ce and uranium we have tested it on only two measured magnets, which are too few to give its error."}, "notes": ["The moments are spins alone, and a site's is that within a sphere whose radius is about 0.4 of its atom's shortest bond.", "A label such as Br1 counts that element's sites, in the structure's order.", "The values with spin–orbit coupling rest on a further run, with no atom moved and the spins started along c. All the others leave it out. A small change in an actinide's spin doesn't show that the coupling matters little.", "The moments on uranium are the spins alone, without the orbital moment, which opposes the spin and is usually as large or larger. The real moments on uranium, and their order, may be quite different, or they may vanish.", "In our tests on UO₂, CeO₂ and CeF₃, the gap in r²SCAN+U was about 1 to 3 eV too narrow (against the measured gaps in Chen and Kaltsoyannis, J. Phys. Chem. C 126, 11426, 2022; Lukens et al., Chemical Science, 2023; and Itoh et al., Journal of Luminescence, 2009).", "With spin–orbit coupling a gap in r²SCAN+U is usually too narrow, so it needn't be nearer the real one than the gap without."], "caution": "Some of these results are doubtful; see the notes after them.", "values": {"magnetic_order": "ferromagnetic", "kind_of_order_is_decided_in_this_method": false, "net_moment_μB_per_formula_unit": 2.0, "magnetisation_T": 0.067, "site_moments_μB": {"U": 1.61, "Br1": -0.04, "F": -0.03}, "with_spin_orbit": {"sizes_of_spin_moments_μB": {"U": 1.5}, "net_spin_moment_μB_per_formula_unit": 1.89}, "without_it_on_the_same_k_points": {"sizes_of_spin_moments_μB": {"U": 1.61}, "net_spin_moment_μB_per_formula_unit": 2.0}, "list_of_orders": [{"order": "spins opposed in half of the U–U pairs at 7.78 Å", "energy_meV_per_magnetic_atom": 0.0}, {"order": "spins opposed in all of the U–U pairs at 7.78 Å", "energy_meV_per_magnetic_atom": 0.0}, {"order": "parallel spins", "energy_meV_per_magnetic_atom": 0}, {"order": "no moments", "energy_meV_per_magnetic_atom": 1187}]}, "structure": {"cell": {"a": 13.295, "b": 8.073, "c": 8.14, "beta": 127.62}, "sites": [["Cs", "2a", 0, 0, 0], ["Cs", "2a", 0.4982, 0, 0.4508], ["U", "2a", 0.2472, 0, 0.7035], ["Br", "2a", 0.5078, 0, 0.0054], ["Br", "4b", 0.2254, 0.2427, 0.9304], ["Br", "4b", 0.2733, 0.2494, 0.4886], ["F", "2a", 0.0558, 0, 0.4565]], "relaxed_in": "r²SCAN+U (U = 1 eV on uranium)", "starting_structure": "a calculated one from the Alexandria database"}, "ground_state": {"method": "r²SCAN+U", "program": "dft", "energy_above_hull_meV_per_atom": 23}, "notes_on_the_results": {"notes": ["By their coarse meshes of k-points, the list's energies can be several meV off.", "The crystal's relaxation moved far from the starting structure.", "The crystal's relaxation began in space group I4mm with 9 atoms in the primitive cell, and didn't keep that symmetry.", "The magnetic order is undecided, since the lowest states are too close to rank with confidence. One of them has opposed spins and no net moment, and the values are for another. The spins lie 7.8 Å or more apart and hardly couple, so they would be paramagnetic at all but the lowest temperatures.", "This is the lowest state found from six collinear starts. The list's distances and energies, per U, are from rougher runs with fewer k-points, on the structure relaxed from parallel spins. With the full k-points, and relaxed only where that promised a gain, the best other state lies within 0.1 meV per U of it. The gap depends on the order: in r²SCAN+U and on the same k-points, another state, with opposed spins and no net moment, has a gap that is 0.06 eV wider.", "The electrons with a U may settle in several states, and this is the lowest that a search found in this cell. The orbitals with a U have less symmetry than the starting structure, and the atoms were free to follow. An order of f orbitals can distort a crystal far more here than it really does."]}}